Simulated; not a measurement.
{"material": "Fm-3m ThSe(100) on P4₂/mnm IrO₂(110)", "family": "joints between two conductors", "design": {"substrate": "IrO2", "film": "ThSe", "fit": 1}, "method": "One abrupt interface between two stoichiometric slabs in vacuum, at 0 K, with the film strained to the substrate. Indices are on the axes of each space group's standard setting. Each crystal was relaxed beforehand in r²SCAN+rVV10 in VASP. The learned potential PET-MAD ranked its faces and endings, and with D3 chose the arrangement, and but for magnetic metals and some other magnets set the film's thinning and inner displacements and each slab's far face, which DFT holds as they are. r²SCAN+rVV10 in our DFT code (PAW, 480 eV, dipole correction) relaxed up to 6 Å on each side of the interface, and the same atoms of each slab alone, for up to three pairs of endings. The values are those of the pair with the highest work of separation less the cost of its two cuts, which is the potential's less what the bare slabs gain in DFT.", "check_against_measurements": {"summary": "The works were compared with published values for 30 pairs. The 6 pairs of solid elements, whose values rest on estimated surface energies, were 0.27 J/m² off (root mean square), but the 24 of a metal on a carbide, nitride or boride, mostly measured as liquid drops and then raised by 28% (the median by which the solid metals' calculated surface energies exceed their liquids' measured surface tensions), were 1.3 J/m² too high on average, and their differences hardly beat predicting none (1.15 against 1.26 J/m²). The work functions of 41 faces, nearly all of elements, were 0.31 eV off, and 0.11 eV too low on average. Works between other compounds, and the distance, are unchecked. About a fifth of the library was added after this comparison: most of its magnets, ordered alloys and semimetals, every crystal of over 24 atoms, and those with Pr, Nd or a noble gas.", "properties": {"work of separation": {"bar": "missed, with an error in a change of 1.18 J/m², against a bar of 0.45 and 1.44 for predicting no change", "least_change_taken_as_resolved": "1.45 J/m²"}, "contact potential": {"bar": "missed, with an error in a change of 0.41 eV, against a bar of 0.30 and 0.82 for predicting no change", "least_change_taken_as_resolved": "0.45 eV"}}}, "warnings": ["Nothing tests how far the two crystals would react in time, or whether this interface could be grown. Other faces, endings or oxygen contents can give very different values."], "caution": "Some of these results are doubtful; see the notes after them.", "substrate": {"formula": "IrO2", "space_group": "P4_2/mnm", "lattice_lengths_A": [4.47, 4.47, 3.159], "face": "(110)", "cells_in_the_ending": 1, "outer_planes_before_relaxing": "O, Ir₂O₂ at 1.2 Å, O at 2.4 Å", "on_the_relaxed_bare_face": "each element's outermost atom lies at a depth of 0.0 Å for O and 1.2 Å for Ir", "bare_work_function_eV": 6.03}, "film": {"formula": "ThSe", "space_group": "Fm-3m", "lattice_lengths_A": [5.926, 5.926, 5.926], "face": "(100)", "cells_in_the_ending": 1, "outer_planes_before_relaxing": "ThSe, ThSe at 3.0 Å", "on_the_relaxed_bare_face": "each element's outermost atom lies at a depth of 0.0 Å for Se and 0.8 Å for Th", "note": "The lattice lengths are the unstrained crystal's, and the bare levels the strained film's.", "bare_work_function_eV": 3.09}, "fit": "5 cells of ThSe(100) on 4 of IrO₂(110), with [031] along [1-12], in 79.9 Å² and 136 atoms; the film is strained by −4.6% and −4.7% in the plane and +2.0% along its normal", "values": {"work_of_separation_J_per_m2": 4.46, "shortest_distance_across_A": 2.09, "contact_potential_eV": -2.94}, "standard_errors": {}, "definitions": {"work_of_separation_J_per_m2": "The energy to part the interface into two relaxed slabs, with the film still strained.", "shortest_distance_across_A": "The shortest distance between an atom of the substrate and one of the film.", "contact_potential_eV": "The film's work function less the substrate's, on the bare faces that join."}, "search": ["the learned potential PET-MAD, with D3's dispersion, relaxed 32 placings, and has a work of separation of 4.12 J/m² for this one", "IrO₂ ends, before relaxing and in one cell of its face, in O, Ir₂O₂ at 1.2 Å, O at 2.4 Å", "ThSe ends, before relaxing and in one cell of its face, in ThSe, ThSe at 3.0 Å"], "other_endings": [], "bonding": "shortest distance across 2.09 Å (Th–O, the film's atom first); contacts within 1.17 times their covalent radii and 0.7 Å of both atoms' shortest: Th–O 18.8 per nm² at 2.09–2.77 Å, Th–Ir 8.8 per nm² at 2.53–2.95 Å", "structure": {"cell_A": [[6.318, 6.322, 0.0], [-6.318, 6.322, 0.0], [0.0, 0.0, 38.4]], "symbols": "O Ir Ir O O O O Ir Ir O O O O Ir Ir O O O O Ir Ir O O O O Ir Ir O O O O Ir Ir O O O O Ir Ir O O O O Ir Ir O O O O Ir Ir O O O O Ir Ir O O O O Ir Ir O O O O Ir Ir O O O O Ir Ir O O O O Ir Ir O O O O Ir Ir O O O O Ir Ir O O O Th Se Th Se Th Se Th Se Th Se Th Se Th Se Th Se Th Se Th Se Th Se Th Se Th Se Th Se Th Se Th Se Th Se Th Se Th Se Th Se", "substrate_atoms": 96, "positions_from_the_learned_potential_A": [[-3.16, 6.34, 7.04], [3.16, 3.18, 8.27], [-1.58, 6.34, 8.19], [-1.58, 8.3, 8.15], [-1.58, 10.7, 8.15], [-3.16, 6.33, 9.44], [-3.16, 9.46, 10.19], [-3.16, 6.32, 11.38], [-1.58, 9.48, 11.39], [4.74, 5.11, 11.38], [-1.58, 7.53, 11.39], [-3.16, 9.48, 12.61], [-3.16, 6.32, 13.35], [-3.15, 9.47, 14.57], [-1.57, 6.32, 14.57], [-1.57, 8.27, 14.55], [-1.58, 10.69, 14.59], [-3.14, 6.37, 15.73], [-3.15, 9.3, 16.56], [-3.29, 6.32, 17.88], [-1.59, 9.42, 17.83], [4.66, 5.04, 17.71], [-1.65, 7.48, 18.47], [3.16, 3.29, 19.17], [-0.0, 0.02, 7.04], [-0.0, 3.18, 8.27], [-4.74, 6.34, 8.19], [1.58, 1.98, 8.15], [1.58, 4.38, 8.15], [-0.0, 0.01, 9.44], [-0.0, 3.14, 10.19], [0.0, 12.64, 11.38], [1.58, 3.16, 11.39], [1.58, 5.11, 11.38], [-4.74, 7.53, 11.39], [-0.0, 3.16, 12.61], [0.0, 0.0, 13.35], [0.0, 3.14, 14.58], [-4.74, 6.32, 14.56], [1.58, 1.94, 14.56], [1.58, 4.36, 14.62], [-0.02, 0.02, 15.72], [-0.03, 2.94, 16.56], [6.21, 6.22, 17.92], [1.56, 3.06, 17.75], [1.54, 5.06, 17.64], [-4.85, 7.48, 18.26], [0.04, 3.15, 19.18], [-0.0, 6.34, 7.04], [-0.0, 9.5, 8.27], [1.58, 6.34, 8.19], [1.58, 8.3, 8.15], [1.58, 10.7, 8.15], [-0.0, 6.33, 9.44], [-0.0, 9.46, 10.19], [0.0, 6.32, 11.38], [1.58, 9.48, 11.39], [-4.74, 5.11, 11.38], [1.58, 7.53, 11.39], [-0.0, 9.48, 12.61], [-0.0, 6.32, 13.35], [0.0, 9.47, 14.57], [1.58, 6.32, 14.59], [1.59, 8.27, 14.56], [1.58, 10.69, 14.58], [-0.01, 6.38, 15.78], [-0.02, 9.3, 16.56], [-0.05, 6.28, 18.02], [1.59, 9.56, 17.72], [-4.83, 5.15, 17.46], [1.55, 7.55, 18.14], [0.12, 9.52, 19.09], [3.16, 6.34, 7.04], [-3.16, 3.18, 8.27], [4.74, 6.34, 8.19], [-1.58, 1.98, 8.15], [-1.58, 4.38, 8.15], [3.16, 6.33, 9.44], [3.16, 9.46, 10.19], [3.16, 6.32, 11.38], [-1.58, 3.16, 11.39], [-1.58, 5.11, 11.38], [4.74, 7.53, 11.39], [3.16, 9.48, 12.61], [3.16, 6.32, 13.35], [-3.15, 3.16, 14.57], [4.73, 6.32, 14.57], [-1.58, 1.94, 14.55], [-1.57, 4.37, 14.59], [3.17, 6.35, 15.77], [3.18, 9.42, 16.54], [3.11, 6.26, 18.01], [-1.58, 3.14, 17.83], [-1.64, 5.12, 17.72], [4.66, 7.51, 18.51], [-3.14, 3.63, 19.1], [-3.76, 8.24, 30.52], [1.29, 4.45, 31.36], [1.3, 4.45, 28.15], [-3.76, 8.25, 27.52], [-3.72, 8.23, 24.6], [1.3, 4.44, 24.9], [1.53, 4.73, 19.96], [-3.64, 8.07, 21.7], [0.03, 6.98, 30.52], [-1.24, 9.5, 31.36], [-1.23, 9.51, 28.15], [0.03, 6.98, 27.52], [0.01, 6.99, 24.59], [-1.22, 9.55, 24.87], [-1.33, 9.6, 20.62], [0.1, 7.05, 21.65], [1.29, 10.77, 30.52], [0.03, 0.65, 31.36], [0.03, 0.66, 28.15], [1.3, 10.78, 27.52], [1.31, 10.78, 24.45], [0.06, 0.64, 24.94], [0.16, 0.96, 20.25], [1.32, 10.95, 21.54], [-1.24, 3.18, 30.52], [-2.5, 5.71, 31.36], [-2.5, 5.72, 28.15], [-1.23, 3.19, 27.52], [-1.24, 3.15, 24.6], [-2.49, 5.68, 24.96], [-2.13, 5.59, 20.05], [-1.38, 3.14, 21.76], [3.82, 5.71, 30.52], [2.55, 8.24, 31.36], [2.56, 8.25, 28.15], [3.82, 5.72, 27.52], [3.82, 5.76, 24.57], [2.53, 8.26, 24.97], [2.44, 8.18, 20.12], [3.94, 5.87, 21.58]], "relaxed_positions_A": [[-3.16, 6.34, 7.04], [3.16, 3.18, 8.27], [-1.58, 6.34, 8.19], [-1.58, 8.3, 8.15], [-1.58, 10.7, 8.15], [-3.16, 6.33, 9.44], [-3.16, 9.46, 10.19], [-3.16, 6.32, 11.38], [-1.58, 9.48, 11.39], [4.74, 5.11, 11.38], [-1.58, 7.53, 11.39], [-3.16, 9.48, 12.61], [-3.16, 6.32, 13.35], [-3.16, 9.47, 14.56], [-1.57, 6.32, 14.56], [-1.58, 8.26, 14.52], [-1.58, 10.69, 14.58], [-3.15, 6.39, 15.74], [-3.16, 9.26, 16.52], [-3.29, 6.2, 17.9], [-1.59, 9.36, 17.74], [4.65, 4.97, 17.49], [-1.63, 7.39, 18.49], [3.17, 3.14, 19.12], [-0.0, 0.02, 7.04], [-0.0, 3.18, 8.27], [-4.74, 6.34, 8.19], [1.58, 1.98, 8.15], [1.58, 4.38, 8.15], [-0.0, 0.01, 9.44], [-0.0, 3.14, 10.19], [0.0, 12.64, 11.38], [1.58, 3.16, 11.39], [1.58, 5.11, 11.38], [-4.74, 7.53, 11.39], [0.0, 3.16, 12.61], [0.0, 0.0, 13.35], [-0.0, 3.14, 14.57], [-4.74, 6.32, 14.55], [1.58, 1.94, 14.52], [1.58, 4.37, 14.6], [-0.01, 0.07, 15.71], [-0.02, 2.88, 16.54], [6.21, 6.1, 17.88], [1.56, 2.96, 17.71], [1.53, 4.98, 17.53], [-4.84, 7.37, 18.19], [0.03, 2.99, 19.14], [-0.0, 6.34, 7.04], [-0.0, 9.5, 8.27], [1.58, 6.34, 8.19], [1.58, 8.3, 8.15], [1.58, 10.7, 8.15], [-0.0, 6.33, 9.44], [-0.0, 9.46, 10.19], [0.0, 6.32, 11.38], [1.58, 9.48, 11.39], [-4.74, 5.11, 11.38], [1.58, 7.53, 11.39], [0.0, 9.48, 12.61], [0.0, 6.32, 13.35], [0.0, 9.47, 14.56], [1.58, 6.32, 14.58], [1.58, 8.26, 14.53], [1.58, 10.69, 14.57], [-0.01, 6.4, 15.78], [-0.01, 9.25, 16.51], [-0.05, 6.16, 18.02], [1.58, 9.44, 17.69], [-4.82, 5.03, 17.37], [1.54, 7.45, 18.19], [0.08, 9.47, 18.98], [3.16, 6.34, 7.04], [-3.16, 3.18, 8.27], [4.74, 6.34, 8.19], [-1.58, 1.98, 8.15], [-1.58, 4.38, 8.15], [3.16, 6.33, 9.44], [3.16, 9.46, 10.19], [3.16, 6.32, 11.38], [-1.58, 3.16, 11.39], [-1.58, 5.11, 11.38], [4.74, 7.53, 11.39], [3.16, 9.48, 12.61], [3.16, 6.32, 13.35], [-3.15, 3.15, 14.57], [4.73, 6.32, 14.55], [-1.58, 1.94, 14.52], [-1.57, 4.37, 14.59], [3.16, 6.38, 15.76], [3.18, 9.34, 16.52], [3.1, 6.14, 17.97], [-1.58, 3.02, 17.79], [-1.62, 5.0, 17.64], [4.66, 7.39, 18.49], [-3.16, 3.43, 19.06], [-3.05, 9.86, 30.27], [2.0, 6.06, 31.1], [2.01, 6.07, 27.9], [-3.05, 9.86, 27.26], [-3.03, 9.86, 24.03], [1.98, 6.07, 24.86], [1.52, 4.61, 19.91], [-3.56, 7.79, 21.84], [0.74, 8.59, 30.27], [-0.53, 11.12, 31.1], [-0.52, 11.13, 27.9], [0.74, 8.6, 27.26], [0.73, 8.65, 24.01], [-0.53, 11.14, 24.89], [-1.32, 9.24, 20.52], [0.17, 6.81, 21.76], [2.0, 12.38, 30.27], [0.74, 2.27, 31.1], [0.74, 2.28, 27.9], [2.01, 12.39, 27.26], [2.02, 12.36, 24.04], [0.75, 2.27, 24.85], [0.3, 0.73, 20.19], [1.32, 10.59, 21.74], [-0.52, 4.8, 30.27], [-1.79, 7.33, 31.1], [-1.78, 7.34, 27.9], [-0.52, 4.8, 27.26], [-0.51, 4.8, 23.98], [-1.76, 7.32, 24.88], [-2.08, 5.35, 19.99], [-1.32, 2.84, 21.85], [4.53, 7.33, 30.27], [3.27, 9.86, 31.1], [3.27, 9.86, 27.9], [4.54, 7.33, 27.26], [4.51, 7.34, 24.09], [3.28, 9.87, 24.89], [2.7, 7.88, 20.11], [3.98, 5.52, 21.76]], "largest_force_eV_per_A": 0.036}, "notes_on_the_results": {"warnings": ["The joined cell has rearranged, moving an atom of Th in ThSe by 2.4 Å, and another search could end elsewhere.", "The crystals have begun to react or mix, and the values include that. These atoms have lost at least half of their shortest bonds to their own crystal, and are bonded to the other: 1 Th of ThSe (from Se to O).", "In the joined cell, through much of the slab of ThSe, some distances between neighbours have changed by about 0.3 Å beyond any strain, so it may no longer have the structure that is named."]}, "run_times": ["structure search with the learned potential PET-MAD and D3 (136 atoms): 233 s on 16 vCPUs (Intel Xeon).", "r²SCAN+rVV10 relaxation of a slab in our DFT code, 4 runs (40 to 136 atoms): 26 to 2,092 s each on 16 vCPUs (AMD EPYC, Intel Xeon).", "r²SCAN+rVV10 single point of a slab in our DFT code, 3 runs (40 to 136 atoms): 30 to 283 s each on 16 vCPUs (AMD EPYC, Intel Xeon)."]}